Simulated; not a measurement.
{"formula": "ScMg2In3", "space_group": "P-1", "property": "Bader charges", "method": {"name": "r²SCAN, with Bader's analysis of the density", "program": "our DFT code", "known_error": "In our tests on over 100 crystals, our DFT code's and VASP's mean charges of an element differed by 0.01 e in the median, and by about 0.3 e at most, in perchlorates, where our DFT code's match a calculation with all the electrons."}, "notes": ["Sites are numbered by element in the order of the structure's list, and are given only where an element's atoms differ by 0.05 e or more.", "A Bader charge is not an oxidation state: in a salt it's usually smaller, and in an alloy it also counts how the atoms share the space.", "Our own script averages the atoms' charges, and gives any maximum of the density on a bond between two like atoms of a non-metal or metalloid to those atoms.", "Electrons between the atoms, as in an electride, count as an atom's unless the density has a maximum there."], "structure": {"cell": {"a": 6.002, "b": 6.291, "c": 7.745, "alpha": 91.44, "beta": 104.75, "gamma": 104.03}, "sites": [["Sc", "2i", 0.2302, 0.3001, 0.0223], ["Mg", "2i", 0.3754, 0.3507, 0.641], ["Mg", "2i", 0.3886, 0.8496, 0.6415], ["In", "2i", 0.0703, 0.0115, 0.312], ["In", "2i", 0.0713, 0.5229, 0.3149], ["In", "2i", 0.3095, 0.8044, 0.0237]], "relaxed_in": "r²SCAN", "starting_structure": "a calculated one from the Alexandria database"}, "values": {"mean_charges_e": {"Sc": 1.33, "Mg": 1.26, "In": -1.28}, "charges_of_unlike_sites_e": {"In1": -1.36, "In2": -1.29, "In3": -1.21}, "mean_basin_volumes_Å3": {"Sc": 14.1, "Mg": 9.8, "In": 34.3}}, "ground_state": {"method": "r²SCAN", "program": "our DFT code", "energy_above_hull_meV_per_atom": 87, "magnetic_order": "none"}, "run_times": {"this_property": ["Our DFT code, r²SCAN single point with Bader charges (12 atoms, 336 k-points): 37 s on 16 vCPUs (Intel Xeon)."]}}